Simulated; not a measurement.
{"step": "SiHCl3* → SiCl3* + H*", "covered_by": "N(CH3)2*, 5 in the cell, or 3.7 a nm²", "face": "Mo₃Si(110)", "about": "Part of a network of reactions for the thermal atomic layer deposition of Mo3Si on itself. The slab was cut from the crystal at rev-vdW-DF2's lattice (a = 4.891 Å), and is 6.7 Å thick, with its lowest 44% of atoms held and Si outermost. In rev-vdW-DF2 it had the lowest surface energy of 15 endings of 5 low-index faces that aren't polar, each in its smallest cell, at chemical potentials midway between those of the film's equilibria with its two neighbouring solids. In rev-vdW-DF2's tests of this slab with Cl, CO and an adatom, a finer k-mesh than the energies' moved an energy of adsorption by up to 0.008 eV (0.5%), a wider cell (where the site was the same) by 0.005 eV (0.3%), and more held layers by 0.05 eV (3.1%), where the percentages are of those energies' mean size.", "method": "Plane-wave PAW DFT in our DFT code. rev-vdW-DF2 made the structures and vibrations, from starts that learned potentials proposed, and r²SCAN+rVV10, optB88-vdW and RPBE are single points on those structures. optB88-vdW is close kin to rev-vdW-DF2, so their agreement shows little. RPBE has no dispersion, so it binds large fragments too weakly, to the slab and to each other. A star marks what is adsorbed. Energies are electronic, with no zero-point energy unless they say so. PET-MAD ran with D3 dispersion. The slab is Mo48Si24, with its lowest 32 atoms held, in a cell of 1.35 nm² by 25 Å, with a dipole correction. Its k-mesh is 2×2 shifted for structures and 3×3 shifted for energies, which are extrapolated from a Gaussian smearing of 0.2 eV. Each energy had a search for lower electronic states. rev-vdW-DF2's also tested for a magnet, and the other methods have spin only where it found one. In a bond or a structure the slab's atoms are marked (s) and the layer's (l), and z is from the slab's highest atom under the layer alone. Atoms count as bonded within 1.22 times the sum of their covalent radii plus 0.1 Å, and hollows of different stacking aren't told apart. Wavenumbers are with the slab held still, so by the reduced mass the stretch of a bond to one of its atoms is too low, by up to about half where that atom is much the lighter. The layer is held still too, so the stretch of a heavy atom's bond to one of its light atoms can be several times too low. The layer's copies are spectators, and whatever the equation names is added to them. Every structure has that same count, which stay whole on the slab but are arranged anew, and its energy is taken against the layer alone, as its own search arranged it, which needn't be the lowest way. What is added can squeeze the spectators into the rest of a small cell, which can cost more than on a wide face at this coverage. Only a metal atom that is added, bare or in a complex, may bond to spectators, and not if one of its ligands is their like. Any other bond to one counts as another species, and so as another step. Whether such a layer would form, or last at a process's temperature, isn't tested here. Each reactant and product is at its lowest found, in a cell of its own with the whole layer. But SiHCl3* was sought by landing the free molecule, so a lower form may lie behind a barrier. A path may pass through such a form, and the values still count from the given one.", "the_layer_alone_in_rev-vdW-DF2": {"copies_by_their_bonds": {"N to 1 Mo and 1 Si": 3, "N to 1 Si": 2}}, "search": "The learned potential PET-MAD began 18 scans and 40 guesses with the bonds half made, tried tops in 176 further arrangements of the spectators, and refined the lowest. DFT tried 3 of its lowest paths, and a lower one may exist. Moves between sites, of the spectators too, are taken to be faster than the step.", "known_errors": ["Against 15 barriers of small molecules on Ru, Rh, Ir and NiAl, derived from measurements (three are those of functionals that match molecular beams, one of them RPBE), the mean absolute error was 0.41 eV (46% of the mean size) in rev-vdW-DF2, 0.50 (55%) in r²SCAN+rVV10, 0.35 (39%) in optB88-vdW and 0.16 (18%) in RPBE. On average rev-vdW-DF2 put the 7 from the gas 0.56 eV (77%) too low, the 5 splittings on the surface 0.29 eV (31%) too low and the 3 recombinations 0.28 eV (22%) too high. In rev-vdW-DF2, 29 differences between them of over 0.2 eV (0.87 on average) were 58% off, and 86% had the right sign. So rev-vdW-DF2 missed our pass mark (0.2 eV and 25%, with differences under 50% off and 85% right in sign). RPBE met it. Trends between faces are barely tested. No measured case had a halogen, a precursor or a large ligand, or was on Mo or a silicide.", "That check is of clean faces. Among spectators only two values were checked, water's binding among O on Ru and CO's barrier to burning among O on Rh (with 0.44 of a layer, against the measured 0.5), and the mean absolute error was 0.18 eV (20% of the mean size) in rev-vdW-DF2, 0.33 (37%) in r²SCAN+rVV10, 0.18 (21%) in optB88-vdW and 0.27 (30%) in RPBE. These are too few for a pass.", "A lower arrangement may exist. A fragment that is no step's reactant has seldom had such a start.", "Of 161 random states and tops on covered faces, a search twice as long from another seed found one lower by over 0.1 eV for 29 (18%), by 1.12 eV at most, and only a higher one for 25. It found one for 1 of the 2 that had none.", "In 14 random cases with no spin in the narrower cells, VASP's r²SCAN+rVV10 gave the saddles' heights over their two ends within 0.008 eV of this program's on average (1.0% of their mean size), and 0.04 eV at worst."], "outcome": "The top is a saddle that was converged on DFT's forces, with a negative curvature along its mode. DFT relaxations from its two sides gave the structures before and after it. Those could stop at 0.05 eV/Å, so either may be a shelf and no true minimum.", "top_above_the_reactants_eV": {"covered": {"rev-vdW-DF2": 0.61, "r²SCAN+rVV10": 0.52, "optB88-vdW": 0.54, "RPBE": 1.25, "range": "0.73 eV, 100% of their mean size (0.09 eV without RPBE)"}, "clean": {"rev-vdW-DF2": -0.01, "r²SCAN+rVV10": -0.01, "optB88-vdW": 0.02, "RPBE": 0.09}}, "top_above_the_free_molecule_eV": {"covered": {"rev-vdW-DF2": 0.26, "r²SCAN+rVV10": 0.14, "optB88-vdW": 0.06, "RPBE": 1.51, "range": "1.45 eV, 294% of their mean size (0.20 eV without RPBE)", "signs": "agree"}, "clean": {"rev-vdW-DF2": -0.49, "r²SCAN+rVV10": -0.53, "optB88-vdW": -0.54, "RPBE": 0.29}}, "rise_of_the_top_from_the_clean_face_eV": {"rev-vdW-DF2": 0.76, "r²SCAN+rVV10": 0.67, "optB88-vdW": 0.6, "RPBE": 1.21, "range": "0.61 eV, 75% of their mean size (0.16 eV without RPBE)", "signs": "agree"}, "rates": {"about": "By transition-state theory, at kT/h over the highest in free energy of the top and the two sides, with no tunnelling, diffusion or count of equivalent paths. Where two fragments meet, a constant is per site, and is to be multiplied by both coverages. The adsorbate's atoms vibrate harmonically on a rigid slab, with imaginary modes and those under 50 cm⁻¹ raised to that, which understates the entropy of what is loosely bound. They leave out the layer's own vibrations and the entropy of its arrangements. The products apart have no energy here, so no rise to them is counted.", "°C": [200, 300, 400], "forward": {"rev-vdW-DF2_zero_point_change_to_the_top_eV": -0.05, "rev-vdW-DF2_prefactor_over_the_top_at_300_°C_per_s": "5.2e+11", "log10_rate_constant_per_s": {"rev-vdW-DF2": [5.7, 6.8, 7.5], "r²SCAN+rVV10": [6.6, 7.5, 8.2], "optB88-vdW": [6.4, 7.4, 8.0], "RPBE": [-1.1, 1.1, 2.7], "range": [7.7, 6.4, 5.5], "range_without_RPBE": [0.9, 0.7, 0.7]}}, "from_the_gas": {"about": "Of an ideal gas that is trapped at every collision, and then either leaves or takes this step, on 15 sites a nm². It assumes a free way to where the path begins, which may be a ready hole in the layer, so the real chance may be orders of magnitude lower.", "collisions_per_site_and_s_at_10_Pa": [6900.0, 6300.0, 5800.0], "log10_chance_per_collision_if_the_way_in_is_free": {"rev-vdW-DF2": [-7.2, -6.6, -6.1], "r²SCAN+rVV10": [-5.9, -5.5, -5.2], "optB88-vdW": [-5.0, -4.7, -4.5], "RPBE": [-20.5, -17.5, -15.4], "range": [15.5, 12.8, 10.9], "range_without_RPBE": [2.2, 1.9, 1.6]}}}, "in_rev-vdW-DF2": {"apart": {"SiHCl3*": "it lies clear of the slab", "H*": "H to 3 Mo"}, "along_the_path": {"before": {"eV_against_the_top_on_the_structures_mesh": -0.09, "parting_Si2–H3_Å": 1.5, "bonded": "no bond to the slab"}, "top": {"eV_against_the_top_on_the_structures_mesh": 0.0, "parting_Si2–H3_Å": 1.55, "bonded": "Si to 1 Mo; H to 1 Mo"}, "after": {"eV_against_the_top_on_the_structures_mesh": -0.76, "parting_Si2–H3_Å": 2.21, "bonded": "Si to 1 Mo; H to 1 Mo and 1 Si; Cl to 1 Mo"}}, "at_the_top": {"bonds_to_the_slab_Å": {"Si2–Mo(s)": [3.18], "H3–Mo(s)": [1.92]}, "own_bonds_Å": {"Cl1–Si2": 2.06, "Si2–H3": 1.55, "Si2–Cl4": 2.07, "Si2–Cl5": 2.05}, "bader_charge_e": -0.18, "bader_charges_e": {"Cl1": -0.74, "Si2": 2.65, "H3": -0.62, "Cl4": -0.73, "Cl5": -0.74}, "work_function_eV": {"the_layer_alone": 3.42, "with_it": 3.91}, "wavenumbers_cm-1": "96i 29 62 65 81 98 168 177 195 389 420 535 546 930 1781", "to_the_nearest_spectators_Å": ["Cl1–H(l) 2.71", "Cl5–H(l) 3.08", "Cl5–C(l) 3.15"], "structure_Å": "Cl1 0.00 0.00 3.36; Si2 -1.82 -0.48 2.54; H3 -1.94 0.22 1.16; Cl4 -3.24 0.65 3.55; Cl5 -2.16 -2.42 3.10; Mo(s) -1.91 -0.44 -0.64; H(l) -0.76 2.53 2.74; H(l) -0.18 -4.75 3.51; C(l) -3.12 -5.32 2.30"}}, "notes": ["SiHCl3* is bound differently on the clean face (H to 1 Mo), so the two faces' values are of unlike states.", "On the clean face, the saddle's mode hardly changes the reacting Si–H distance, so it's mainly another motion, such as a turn, a slide or an approach to the slab.", "In RPBE the reactant lies above the free molecule at this structure, so barriers and rates from that state mean little there."], "doubts": ["The barrier to getting through the layer from the gas has no estimate here, and may be what limits this step."], "run_times": ["a search for a fragment's layers with the learned potential PET-MAD (162 atoms): 3,865 s on 16 vCPUs (AMD EPYC).", "anneals by molecular dynamics, and relaxations with a learned potential, and not DFT (117 atoms): 123 s on one shared H100.", "relaxations with a learned potential, and not DFT (117 atoms): 2 s on one shared H100.", "rev-vdW-DF2 relaxation of a slab in our DFT code, 5 runs (117 atoms): 153 to 902 s each on 16 vCPUs (AMD EPYC, Intel Xeon).", "rev-vdW-DF2 single point on a slab in our DFT code, with a search for lower electronic states, 3 runs (117 to 122 atoms): 30 to 649 s each on 16 vCPUs (AMD EPYC, Intel Xeon).", "a search for a fragment's poses with the learned potential PET-MAD (77 atoms): 608 s on 16 vCPUs (AMD EPYC).", "a search for a step's saddles with the learned potential PET-MAD, 2 runs (77 to 122 atoms): 892 to 5,345 s each on 16 vCPUs (AMD EPYC, Intel Xeon).", "a search for a fragment's poses among spectators with the learned potential PET-MAD (122 atoms): 1,048 s on 16 vCPUs (Intel Xeon).", "rev-vdW-DF2 search for a saddle and its ends in our DFT code, with the learned potential PET-MAD choosing the steps (122 atoms): 1,675 s on 16 vCPUs (Intel Xeon).", "r²SCAN+rVV10 single point on a slab in our DFT code, with a search for lower electronic states, 2 runs (117 to 122 atoms): 160 to 467 s each on 16 vCPUs (AMD EPYC, Intel Xeon).", "optB88-vdW single point on a slab in our DFT code, with a search for lower electronic states, 2 runs (117 to 122 atoms): 75 to 321 s each on 16 vCPUs (AMD EPYC, Intel Xeon).", "RPBE single point on a slab in our DFT code, with a search for lower electronic states, 2 runs (117 to 122 atoms): 48 to 63 s each on 16 vCPUs (AMD EPYC).", "rev-vdW-DF2 force constants of an adsorbate by finite differences in our DFT code (122 atoms): 473 s on 16 vCPUs (AMD EPYC)."]}